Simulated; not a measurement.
{"formula": "NaAgPdCl6", "space_group": "P4_2nm", "property": "effective masses", "method": {"name": "r²SCAN without spin–orbit coupling or phonons, as the bare bands' conductivity masses, averaged over each edge's carriers at 300 K", "program": "The DFT code and BoltzTraP2 26.3.1"}, "notes": ["A carrier's mass is the harmonic mean over directions.", "The distance to the next band is the least at one k-point, among the states within 0.1 eV of the edge.", "Spin–orbit coupling splits a degenerate valence top, and can make the holes' density-of-states mass lighter.", "Coordinates of k are in the reciprocal axes of the conventional cell.", "The remaining notes are on the crystal's structure and ground state.", "r²SCAN puts Cu's and Ag's filled d levels too high, so such a compound's gap is typically 1 to 2 eV too narrow, and can close."], "caution": "Some of these results are doubtful; see the notes after them.", "structure": {"cell": {"a": 6.109, "c": 11.471}, "sites": [["Na", "2a", 0, 0, 0], ["Ag", "2a", 0, 0, 0.3216], ["Pd", "2a", 0, 0, 0.6641], ["Cl", "4c", 0.1822, 0.1822, 0.5118], ["Cl", "4c", 0.1912, 0.1912, 0.8095], ["Cl", "4c", 0.226, 0.226, 0.1704]], "relaxed_in": "r²SCAN", "starting_structure": "a calculated one from the Alexandria database"}, "values": {"electron_mass_mₑ": 0.91, "electron_masses_by_direction_mₑ": {"in the ab plane": 0.62, "along c": 16}, "electron_density_of_states_mass_mₑ": 1.5, "effective_density_of_conduction_states_at_300_K_per_cm3": 4.6e+19, "conduction_bottom_at": "A", "distance_to_the_next_conduction_band_eV": 0.0, "hole_mass_mₑ": 4.4, "hole_masses_by_direction_mₑ": {"in the ab plane": 3.9, "along c": 5.9}, "hole_density_of_states_mass_mₑ": 12, "effective_density_of_valence_states_at_300_K_per_cm3": 1.1e+21, "valence_top_at": "M", "distance_to_the_next_valence_band_eV": 0.0}, "ground_state": {"method": "r²SCAN", "program": "dft", "energy_above_hull_meV_per_atom": 31, "magnetic_order": "none"}, "notes_on_the_results": {"notes": ["Two bands meet at the valence top, to within 5 meV.", "HSE06 puts the valence top near k = (0.4, 0, 0), so the holes' masses may differ from these.", "The gap of these bands, 0.62 eV, is well under HSE06's with spin–orbit coupling, 1.31, so their edges may be other states than the real ones, or have other shapes."], "on_the_method": {"known_error": "We have no test on bands as narrow as its holes', whose masses depend strongly on the functional, and whose real carriers often hop as small polarons."}}, "run_times": {"this_property": ["r²SCAN single point with band energies, 6 runs (18 atoms, 75 k-points): from 10 s (bands at 24 k-points) to 69 s (bands at 249 k-points) on 16 vCPUs (Intel Xeon), summing to 4.9 min.", "r²SCAN single point with band energies (18 atoms, 75 k-points, bands at 1 k-point): 46 s on 4 vCPUs (Intel Xeon).", "BoltzTraP2, band interpolation and Boltzmann transport (18 atoms, 6 bands, 614 irreducible k-points): 11 s on 4 vCPUs (AMD EPYC).", "Together these used 82 vCPU-minutes."]}}